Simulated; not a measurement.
{"formula": "La2Pd4Sn3", "space_group": "Cmce", "property": "orbital make-up of the electronic states", "method": {"name": "r²SCAN, with Löwdin's projections of the states", "program": "our DFT code", "known_error": "In our tests on 61 crystals, our DFT code and VASP agreed within 0.05 eV on a centre and 1 point on a share nine times in ten, but another choice of orbitals often changes a share by 10 to 60% of itself, and typically moves a centre by 0.1 eV, or by 0.3 for an early metal's d and 0.7 for a metal's p."}, "notes": ["Our DFT code projects the states on free atoms' orbitals, made orthogonal by Löwdin's method, and our own script averages over energy, so counts and shares are approximate.", "A shell's centre is the mean energy of the middle 80% of its filled states, over all its element's atoms, and its marks are the means around their 10% and 90% points. Its count includes its share of the bonds, so a formally empty shell has one too.", "Energies are from the Fermi level, and states are counted down to −12 eV, or −17 for La 5d, Sn 5s and Sn 5p. A shell may have gaps between its marks, so its centre is a mean and needn't be a level. Weight in a distant band can pull a mark far out, and the centre too.", "Densities of states are of both spins, and are converged to about 5%, except beside narrow peaks and in dips. Those at the Fermi level are averaged over about 0.1 eV, so beside a steep edge they take in its tail.", "The rest of the states lies in shells that aren't named, such as most elements' outer s, or in no orbital, as between the atoms. Most metals' empty p shells aren't projected on, so their neighbours' counts and shares take in part of that weight.", "The d shell of La is wide enough to take in part of the neighbours' states, so its weight in the filled states and at the Fermi level can be too high.", "The f shell of La is empty in the free atom, so its count is mixed in from other states, and its weight in the filled states and at the Fermi level depends much on the projection.", "These states are calculated without spin–orbit coupling, which would split Sn 5p."], "structure": {"cell": {"a": 6.386, "b": 16.592, "c": 7.394}, "sites": [["La", "8f", 0, 0.1056, 0.421], ["Pd", "8e", 0.25, 0.4293, 0.25], ["Pd", "8f", 0, 0.1694, 0.0127], ["Sn", "4a", 0, 0, 0], ["Sn", "8e", 0.25, 0.2614, 0.25]], "relaxed_in": "r²SCAN", "starting_structure": "a calculated one from the Alexandria database"}, "values": {"filled_shells": {"La 5d": {"electrons_per_atom": 2.1, "centre_eV": -2.56, "lower_mark_eV": -6.3, "upper_mark_eV": -0.3}, "La 4f": {"electrons_per_atom": 0.2, "centre_eV": -2.13, "lower_mark_eV": -4.4, "upper_mark_eV": -0.3}, "Pd 4d": {"electrons_per_atom": 9.3, "centre_eV": -3.37, "lower_mark_eV": -4.6, "upper_mark_eV": -2.1}, "Sn 5s": {"electrons_per_atom": 1.4, "centre_eV": -7.7, "lower_mark_eV": -9.3, "upper_mark_eV": -2.3}, "Sn 5p": {"electrons_per_atom": 2.7, "centre_eV": -2.99, "lower_mark_eV": -5.5, "upper_mark_eV": -0.5}}, "states_at_the_fermi_level_per_eV_per_atom": 0.35, "mean_states_per_eV_per_atom_in_ranges_from_the_fermi_level": {"−1.5 to 0 eV": 0.51, "−0.3 to 0 eV": 0.43, "0 to 0.3 eV": 0.39, "0 to 1.5 eV": 0.56}, "shares_at_the_fermi_level_percent": {"La 5d": 33, "Sn 5p": 30, "Pd 4d": 21, "La 4f": 4, "Sn 5s": 3, "the rest": 9}, "states_at_the_fermi_level_per_eV_per_atom_of_its_element": {"La 5d": 0.52, "La 4f": 0.058, "Pd 4d": 0.17, "Sn 5s": 0.035, "Sn 5p": 0.32}}, "ground_state": {"method": "r²SCAN", "program": "our DFT code", "energy_above_hull_meV_per_atom": 42, "magnetic_order": "none"}, "notes_on_the_results": {"notes": ["Within 1.5 eV of the Fermi level the density of states, per eV and atom and averaged over about 0.1 eV, is highest (0.77) at +1.30 eV. Within 1.5 eV of the Fermi level it is lowest (0.35) at the Fermi level."]}, "run_times": {"this_property": ["Our DFT code, r²SCAN single point with density of states (18 atoms, 180 k-points, 1,089-point k-mesh for the density of states): 1.7 min on 16 vCPUs (Intel Xeon)."]}}